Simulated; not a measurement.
{"material": "amorphous SiO₂/largely crystalline HfO₂ with an oxide layer of 50% Mg and 50% Sr, at 10.9×10¹⁴ cations/cm²", "family": "thinner and thicker dipole layers between amorphous silica and largely crystalline hafnia", "design": {"dopant": "Mg", "codopant": "Sr", "share": 50, "cations": 12}, "added_cations_1e14_per_cm2": {"Mg": 5.44, "Sr": 5.44}, "method": "Learned potentials made this structure. NEP89 quenched the two films, and PET-MAD relaxed them, and then, with every mass set to 25 u, melted the middle of the stack at 5000 K, held it at 3200 K for 4.5 ps, cooled it to 1400 K in 9 ps and then to 100 K, and relaxed it. r²SCAN at 500 eV (PAW, Γ point, dipole correction) then relaxed it for up to 12 steps, towards 0.12 eV/Å. Atoms tagged 0 stayed where the potentials put them, and those tagged 2 moved as one body. The undoped stacks' and crystalline oxides' values were calculated beforehand in the DFT code, with the same PAW files. A threshold shift is the vacuum step of a blank, which is the same stack with a layer of HfO₂, less this stack's. The blank's layer has as many cations as this one. What HSE06 adds to the blank is taken from a blank with eight. No cell was tested for whether bonds still join the silica to the hafnia.", "check_against_measurements": "At this dose the method failed its check. With La, Al and Y, mean shifts from the blank were 0.37 V off, where predicting no shift gives 0.29, though the three came out in the measured order. From the stack with no layer, which wasn't the check's zero, they were 0.20 V off. The measured values were interpolated or scaled from other doses, and the other elements and quantities are unchecked at this one. Measured with Mg alone, in other stacks: −0.2 V (Ritzenthaler et al., ICICDT 2015) and −0.5 V (Sato et al., VLSI Symposium 2008), both at unknown doses. Measured with Sr alone, in other stacks: the most negative of five caps of unknown dose (Kirsch et al., Applied Physics Letters, 2008), whose shifts were 0.25 to 0.6 V in size (Sivasubramani et al., VLSI Symposium 2007).", "limits": "There is no silicon channel, gate metal or fixed charge, and the layer was put at the interface by hand. The potentials have no explicit long-range electrostatics. PET-MAD's energies favour large dipoles more than r²SCAN's do, so it probably exaggerates differences between layers. The slab's free faces can set its gap. The melt's height is fixed by an assumed volume for each oxide, which the added thickness mostly repeats.", "note": "This is one small glass. Its step scatters from glass to glass by 0.6 to 1.2 V, depending on the layer, so only the mean of many is a prediction. A state's shares are as the DFT code divides it among the atoms, and another division would give other shares.", "zero_of_the_shifts": "The blank only adds HfO₂ to HfO₂, which should shift nothing, yet its vacuum step lies 0.41 ± 0.05 V from that of the stack with no layer, for an unknown cause. So the zero of these shifts is unsure by about that much, and those from the blank were mostly more negative than the measured ones.", "threshold_shift_of_all_cells_V": {"mean": -1.234, "standard_error": 0.091, "cells": 128, "mean_from_the_stack_with_no_layer": -0.824}, "r2SCAN": {"vacuum_step_hafnia_less_silica_eV": 0.29, "slab_gap_eV": 3.763, "highest_filled_state_shares": {"O": 0.95, "Si": 0.0, "Hf": 0.05, "Sr": 0.0, "Mg": 0.0}, "lowest_empty_state_shares": {"O": 0.67, "Si": 0.15, "Hf": 0.02, "Sr": 0.11, "Mg": 0.05}, "threshold_shift_V": -2.206, "largest_force_left_eV_per_angstrom": 0.115, "dopants": {"Mg": {"effective_coordination_number": 4.11, "oxygen_bond_angstrom": 2.005, "share_of_its_oxygens_on_Si": 0.71, "share_of_its_oxygens_on_Hf": 0.43}, "Sr": {"effective_coordination_number": 5.09, "oxygen_bond_angstrom": 2.502, "share_of_its_oxygens_on_Si": 0.8, "share_of_its_oxygens_on_Hf": 0.28}}, "Si_O_Si_bridges": 37, "oxygens_on_one_Si": 22, "O_O_bonds": 0}, "structure_from_the_learned_potentials": {"cell_angstrom": [10.5, 10.5, 30.0], "elements": "O Si Si Si O O O Si O O O Si Si O Si O Si Si Si O Si O O Si O O O Si Si O O O O O Si O O Si O O Si O O O O Si O O Si O O O O Si O Si O O O Si Si O O Si O O O O O O O O O O O O O O O Hf O O O Hf O O O Hf O O Hf O Hf O O O O Hf O O O Hf O O Hf O O Hf Hf Hf O O O Hf O Hf O O O O O Hf Hf Hf Hf O O O Hf Hf O O Hf O O O Hf Hf Hf O Hf O O O Sr Mg O O Sr Mg Sr O O O O Mg O Mg Mg Sr O Sr O Sr O O Mg O", "tags": "001111000001101110010001101001100011101001111100110101001111100011011110122121111112121212212111211222211221211221212212121221111222122211212221111111111111111111111111", "positions_angstrom": [[3.377, 3.662, 6.091], [4.443, 4.417, 7.075], [7.099, 6.46, 9.304], [2.177, 10.497, 12.992], [5.108, 2.516, 14.015], [9.629, 8.481, 12.015], [4.053, 10.207, 8.54], [3.452, 9.07, 7.537], [10.32, 10.194, 5.905], [0.429, 7.787, 7.188], [9.6, 4.135, 7.402], [5.674, 4.898, 11.794], [4.886, 0.55, 9.666], [0.727, 4.237, 5.447], [0.493, 0.329, 15.723], [4.8, 10.356, 11.149], [0.145, 9.06, 10.9], [1.226, 7.245, 8.536], [0.24, 4.218, 8.521], [0.019, 9.24, 18.816], [5.361, 7.169, 7.019], [0.87, 9.965, 8.36], [9.397, 2.346, 5.414], [10.269, 5.445, 16.338], [0.769, 1.456, 10.083], [4.699, 8.564, 6.633], [6.909, 8.66, 11.751], [9.644, 3.925, 5.816], [10.428, 0.563, 9.035], [5.138, 5.973, 12.916], [6.771, 3.875, 12.397], [4.219, 6.012, 6.952], [7.773, 5.666, 8.047], [6.551, 6.678, 6.027], [0.778, 2.883, 10.848], [3.942, 1.842, 9.88], [10.164, 3.771, 9.959], [0.819, 9.331, 6.859], [10.023, 9.63, 16.057], [2.749, 7.837, 8.374], [1.814, 3.294, 6.294], [8.285, 7.148, 10.156], [0.365, 2.981, 12.357], [3.551, 9.807, 13.589], [7.65, 3.001, 14.654], [3.921, 6.434, 13.987], [6.019, 4.172, 6.682], [0.948, 5.666, 8.632], [8.166, 7.677, 11.755], [6.44, 0.723, 9.42], [9.992, 1.498, 7.781], [10.386, 4.605, 14.943], [1.41, 1.772, 5.884], [3.649, 3.383, 10.013], [2.364, 9.515, 6.409], [7.235, 5.285, 6.537], [3.364, 5.218, 14.925], [2.142, 3.676, 10.477], [0.701, 7.868, 9.958], [3.195, 1.179, 17.07], [6.62, 2.568, 13.474], [4.112, 3.984, 8.6], [5.928, 7.349, 8.547], [10.37, 1.303, 6.2], [6.248, 5.689, 10.49], [6.471, 8.974, 18.495], [1.483, 3.366, 7.892], [9.61, 10.106, 10.1], [2.775, 7.097, 13.098], [3.264, 2.494, 16.221], [4.441, 4.04, 11.265], [8.346, 4.826, 5.421], [10.386, 1.294, 19.002], [3.348, 5.211, 22.769], [10.347, 10.46, 22.766], [8.591, 1.343, 20.952], [6.847, 7.738, 22.578], [3.272, 9.442, 18.998], [3.146, 6.734, 18.779], [3.311, 8.008, 20.456], [5.045, 6.56, 20.805], [1.542, 9.082, 20.807], [3.2, 1.463, 18.707], [10.348, 3.737, 24.154], [1.302, 5.383, 17.06], [8.596, 2.444, 24.526], [8.524, 3.789, 20.646], [1.597, 1.074, 23.048], [5.009, 1.262, 20.777], [5.096, 7.696, 24.534], [3.348, 3.736, 24.151], [8.973, 4.712, 17.066], [5.099, 1.073, 23.048], [10.303, 6.617, 18.901], [1.603, 6.558, 20.9], [6.996, 6.477, 18.927], [3.346, 2.485, 22.565], [10.263, 7.956, 20.452], [5.132, 3.781, 20.691], [1.601, 4.884, 24.585], [3.347, 10.458, 22.762], [8.597, 6.329, 23.066], [1.597, 2.443, 24.519], [6.858, 1.131, 18.909], [1.546, 5.242, 19.338], [8.598, 10.14, 24.582], [10.348, 5.213, 22.773], [6.863, 7.944, 20.37], [10.346, 8.993, 24.161], [1.51, 0.01, 19.339], [1.652, 3.8, 20.779], [5.097, 2.442, 24.52], [10.34, 2.489, 22.567], [5.175, 10.385, 19.076], [5.098, 4.882, 24.584], [8.629, 5.163, 19.214], [10.338, 7.74, 22.579], [8.595, 7.697, 24.54], [4.541, 7.448, 15.169], [6.846, 2.486, 22.566], [6.774, 3.956, 18.766], [8.597, 1.076, 23.051], [6.847, 2.547, 20.385], [5.1, 6.325, 23.062], [6.849, 3.736, 24.154], [8.625, 6.526, 20.905], [5.141, 9.079, 20.667], [10.413, 4.081, 19.058], [3.152, 6.329, 16.727], [3.348, 8.992, 24.157], [6.849, 5.212, 22.77], [1.599, 10.139, 24.579], [10.324, 2.64, 20.48], [5.096, 10.138, 24.58], [1.595, 7.697, 24.532], [8.599, 4.884, 24.586], [5.182, 5.242, 19.234], [3.376, 2.735, 20.448], [6.848, 8.991, 24.16], [1.674, 1.3, 20.911], [1.598, 6.326, 23.062], [6.848, 10.458, 22.766], [3.345, 7.736, 22.577], [0.045, 1.838, 15.592], [0.452, 7.845, 14.098], [9.194, 3.118, 15.814], [1.429, 9.632, 11.763], [1.8, 0.289, 16.826], [1.963, 3.21, 14.28], [8.708, 0.17, 19.317], [4.368, 8.111, 11.44], [5.061, 5.663, 17.178], [6.824, 1.212, 12.654], [8.268, 6.568, 12.876], [4.422, 0.112, 16.836], [3.559, 9.203, 15.507], [2.65, 1.462, 12.629], [0.282, 8.203, 17.218], [6.982, 0.01, 11.153], [9.1, 4.428, 12.826], [2.133, 7.973, 16.23], [6.853, 7.381, 16.691], [1.127, 10.349, 14.243], [5.494, 3.384, 16.29], [8.521, 9.055, 20.441], [3.358, 4.214, 18.922], [4.6, 0.959, 12.815], [9.808, 6.962, 16.064]]}, "structure_after_r2SCAN": {"cell_angstrom": [10.5, 10.5, 30.0], "elements": "O Si Si Si O O O Si O O O Si Si O Si O Si Si Si O Si O O Si O O O Si Si O O O O O Si O O Si O O Si O O O O Si O O Si O O O O Si O Si O O O Si Si O O Si O O O O O O O O O O O O O O O Hf O O O Hf O O O Hf O O Hf O Hf O O O O Hf O O O Hf O O Hf O O Hf Hf Hf O O O Hf O Hf O O O O O Hf Hf Hf Hf O O O Hf Hf O O Hf O O O Hf Hf Hf O Hf O O O Sr Mg O O Sr Mg Sr O O O O Mg O Mg Mg Sr O Sr O Sr O O Mg O", "tags": "001111000001101110010001101001100011101001111100110101001111100011011110122121111112121212212111211222211221211221212212121221111222122211212221111111111111111111111111", "positions_angstrom": [[3.377, 3.662, 6.091], [4.443, 4.417, 7.075], [7.089, 6.442, 9.3], [2.183, 10.198, 12.979], [5.025, 2.326, 13.907], [9.586, 8.466, 11.995], [4.053, 10.207, 8.54], [3.452, 9.07, 7.537], [10.32, 10.194, 5.905], [0.429, 7.787, 7.188], [9.6, 4.135, 7.402], [5.692, 4.797, 11.757], [4.92, 0.484, 9.666], [0.727, 4.237, 5.447], [0.384, -0.179, 15.643], [4.806, 10.213, 11.096], [0.106, 9.016, 10.876], [1.226, 7.245, 8.536], [0.24, 4.218, 8.521], [-0.233, 8.554, 18.706], [5.361, 7.169, 7.019], [0.87, 9.965, 8.36], [9.397, 2.346, 5.414], [10.1, 4.929, 16.267], [0.818, 1.424, 10.045], [4.699, 8.564, 6.633], [6.883, 8.507, 11.827], [9.644, 3.925, 5.816], [10.428, 0.563, 9.035], [5.131, 5.816, 12.898], [6.745, 3.726, 12.346], [4.219, 6.012, 6.952], [7.773, 5.666, 8.047], [6.551, 6.678, 6.027], [0.802, 2.834, 10.826], [4.01, 1.799, 9.895], [10.182, 3.736, 9.954], [0.819, 9.331, 6.859], [9.926, 9.083, 15.856], [2.749, 7.837, 8.374], [1.814, 3.294, 6.294], [8.27, 7.158, 10.124], [0.367, 2.827, 12.326], [3.58, 9.49, 13.493], [7.543, 2.726, 14.597], [3.805, 6.09, 13.911], [6.019, 4.172, 6.682], [0.948, 5.666, 8.632], [8.181, 7.583, 11.75], [6.475, 0.62, 9.406], [9.992, 1.498, 7.781], [10.235, 4.096, 14.873], [1.41, 1.772, 5.884], [3.66, 3.328, 9.991], [2.364, 9.515, 6.409], [7.235, 5.285, 6.537], [3.156, 4.838, 14.709], [2.159, 3.622, 10.461], [0.619, 7.821, 9.923], [3.042, 0.571, 17.013], [6.536, 2.396, 13.384], [4.112, 3.984, 8.6], [5.928, 7.349, 8.547], [10.37, 1.303, 6.2], [6.285, 5.621, 10.477], [6.244, 8.217, 18.382], [1.483, 3.366, 7.892], [9.598, 10.106, 10.088], [2.721, 6.86, 13.026], [3.17, 1.879, 16.153], [4.445, 3.991, 11.219], [8.346, 4.826, 5.421], [10.197, 0.58, 18.86], [3.143, 4.4, 22.632], [10.142, 9.649, 22.629], [8.391, 0.565, 20.808], [6.642, 6.928, 22.442], [3.073, 8.728, 18.877], [2.933, 6.042, 18.656], [3.101, 7.275, 20.343], [4.828, 5.798, 20.677], [1.325, 8.326, 20.662], [3.047, 0.778, 18.639], [10.143, 2.926, 24.018], [1.149, 4.784, 16.924], [8.391, 1.633, 24.389], [8.322, 3.023, 20.507], [1.392, 0.263, 22.912], [4.828, 0.5, 20.658], [4.892, 6.885, 24.398], [3.143, 2.925, 24.015], [8.797, 4.182, 16.958], [4.894, 0.262, 22.912], [10.112, 5.896, 18.77], [1.405, 5.794, 20.772], [6.783, 5.725, 18.813], [3.141, 1.674, 22.429], [10.05, 7.205, 20.328], [4.961, 3.03, 20.568], [1.396, 4.073, 24.449], [3.142, 9.647, 22.626], [8.392, 5.518, 22.929], [1.392, 1.632, 24.383], [6.66, 0.385, 18.755], [1.352, 4.504, 19.212], [8.393, 9.329, 24.446], [10.143, 4.402, 22.636], [6.642, 7.184, 20.259], [10.142, 8.182, 24.025], [1.311, -0.71, 19.224], [1.439, 3.05, 20.646], [4.892, 1.631, 24.384], [10.135, 1.678, 22.431], [4.977, 9.65, 18.981], [4.893, 4.072, 24.448], [8.434, 4.434, 19.109], [10.134, 6.929, 22.443], [8.39, 6.886, 24.404], [4.43, 6.978, 15.175], [6.641, 1.676, 22.43], [6.584, 3.202, 18.618], [8.392, 0.266, 22.915], [6.662, 1.772, 20.256], [4.895, 5.514, 22.926], [6.644, 2.925, 24.017], [8.433, 5.75, 20.774], [4.934, 8.327, 20.561], [10.213, 3.348, 18.909], [2.978, 5.768, 16.625], [3.143, 8.181, 24.021], [6.644, 4.401, 22.634], [1.394, 9.328, 24.443], [10.12, 1.898, 20.346], [4.891, 9.328, 24.444], [1.39, 6.886, 24.396], [8.394, 4.074, 24.45], [4.99, 4.493, 19.123], [3.186, 2.015, 20.357], [6.643, 8.18, 24.024], [1.473, 0.546, 20.786], [1.393, 5.515, 22.926], [6.643, 9.648, 22.629], [3.14, 6.926, 22.441], [-0.101, 1.313, 15.499], [0.291, 7.439, 14.021], [9.081, 2.617, 15.723], [1.443, 9.488, 11.672], [1.616, -0.267, 16.794], [1.828, 2.802, 14.347], [8.528, -0.598, 19.187], [4.334, 7.976, 11.512], [4.84, 4.941, 17.045], [6.779, 1.059, 12.557], [8.411, 6.409, 12.788], [4.249, -0.503, 16.743], [3.419, 8.69, 15.404], [2.608, 1.19, 12.676], [0.126, 7.66, 17.073], [6.983, -0.168, 11.115], [9.064, 4.186, 12.806], [1.969, 7.428, 16.112], [6.68, 6.664, 16.594], [1.158, 9.906, 14.211], [5.462, 2.652, 16.328], [8.298, 8.282, 20.324], [3.167, 3.501, 18.834], [4.555, 0.751, 12.777], [9.645, 6.433, 15.952]]}, "run_times": ["melt and quench of 2 cells with the learned potential PET-MAD, 64 runs (168 atoms): 3,238 to 5,884 s each on 4 vCPUs (AMD EPYC, Intel Xeon).", "r²SCAN relaxation, 128 runs (168 atoms): 125 to 979 s each on 16 vCPUs (AMD EPYC, Intel Xeon).", "HSE06 single point, 4 runs (168 atoms): 448 to 914 s each on 16 vCPUs (AMD EPYC, Intel Xeon)."]}